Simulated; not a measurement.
{"formula": "Sr4IrBi", "space_group": "C2/c", "property": "Bader charges", "method": {"name": "r²SCAN, with Bader's analysis of the density", "program": "our DFT code", "known_error": "In our tests on over 100 crystals, our DFT code's and VASP's mean charges of an element differed by 0.01 e in the median, and by about 0.3 e at most, in perchlorates, where our DFT code's match a calculation with all the electrons."}, "notes": ["A Bader charge is not an oxidation state: in a salt it's usually smaller, and in an alloy it also counts how the atoms share the space.", "Our own script averages the atoms' charges, and gives any maximum of the density on a bond between two like atoms of a non-metal or metalloid to those atoms.", "The values leave out spin–orbit coupling.", "The remaining notes are on the crystal's structure and ground state.", "r²SCAN can give a metal moments that are too large, or that the real one lacks, and can choose the wrong order."], "caution": "Some of these results are doubtful; see the notes after them.", "values": {"mean_charges_e": null}, "structure": {"cell": {"a": 9.955, "b": 14.72, "c": 6.863, "beta": 119.2}, "sites": [["Sr", "8f", 0.1133, 0.167, 0.0777], ["Sr", "8f", 0.2225, 0.4391, 0.3101], ["Ir", "4e", 0, 0.9996, 0.25], ["Bi", "4e", 0, 0.6335, 0.25]], "relaxed_in": "r²SCAN", "starting_structure": "a calculated one from the Alexandria database"}, "ground_state": {"method": "r²SCAN", "program": "our DFT code", "energy_above_hull_meV_per_atom": 82, "magnetic_order": "ferromagnetic", "kind_of_order_is_decided_in_this_method": false}, "notes_on_the_results": {"notes": ["A run for this analysis departs from the ground state's: a moment differs by 0.22 μB. So one of the two isn't converged, or they are in different states. For that reason its figures, which follow, don't count as the crystal's values.", "Bader charges, in e, as each element's mean: Sr +1.14, Ir −2.42 and Bi −2.15.", "The atoms' regions have mean volumes, in Å³, of: Sr 26.8, Ir 46.1 and Bi 66.1.", "The remaining notes are on the crystal's structure and ground state.", "The magnetic order is undecided, since no order with opposed spins was tried."]}, "run_times": {"this_property": ["Our DFT code, r²SCAN single point with Bader charges, 2 runs (12 atoms, 240 k-points, spin-polarised): 1.7 to 2.8 min each on 16 vCPUs (AMD EPYC)."]}}